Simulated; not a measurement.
{"formula": "Rb3TlU2Te6", "space_group": "C2/m", "property": "orbital make-up of the electronic states", "method": {"name": "r²SCAN+rVV10, with Löwdin's projections of the states", "program": "our DFT code", "known_error": "In our tests on 61 crystals, our DFT code and VASP agreed within 0.05 eV on a centre and 1 point on a share nine times in ten, but another choice of orbitals often changes a share by 10 to 60% of itself, and typically moves a centre by 0.1 eV, or by 0.3 for an early metal's d and 0.7 for a metal's p."}, "notes": ["Our DFT code projects the states on free atoms' orbitals, made orthogonal by Löwdin's method, and our own script averages over energy, so counts and shares are approximate.", "A shell's centre is the mean energy of the middle 80% of its filled states, over all its element's atoms, and its marks are the means around their 10% and 90% points. Its count includes its share of the bonds, so a formally empty shell has one too.", "In reality the 5f states of U are much changed by spin–orbit coupling and by correlation, which are left out, so their figures are only a rough guide.", "The shares of the highest filled and the lowest empty state are means over any states that are degenerate with them. Those within 0.3 eV can differ, since a flatter band nearby can outweigh that state.", "The rest of the states lies in shells that aren't named, such as most elements' outer s, or in no orbital, as between the atoms. Most metals' empty p shells aren't projected on, so their neighbours' counts and shares take in part of that weight.", "The d shell of U is wide enough to take in part of the neighbours' states, so its weight in the filled states can be too high.", "These states are calculated without spin–orbit coupling, which would split Rb 4p, Te 5p and Tl 6p.", "The remaining notes are on the crystal's structure and ground state.", "A partly filled 5f shell has several states in r²SCAN, and a calculation can end in one that is up to 0.1 eV per atom above the lowest, with another gap and another ranking of the magnetic orders.", "The ground state's moments on uranium are the spins alone, without the orbital moments that spin–orbit coupling brings. The real moments on uranium, and their order, may be quite different, or they may vanish.", "With moments on an open 5f shell, the gap in r²SCAN+rVV10 was typically one to two thirds of HSE06's in our tests, both without spin–orbit coupling, which may narrow them.", "r²SCAN+rVV10 can choose the wrong magnetic order, or give one to a crystal that really has none."], "caution": "The crystal's structure or ground state is in some doubt; see the notes after the results.", "values": {"filled_shells": {"Rb 4p": {"electrons_per_atom": 6.0, "centre_eV": -11.32, "lower_mark_eV": -11.6, "upper_mark_eV": -10.7}, "Tl 6s": {"electrons_per_atom": 1.9, "centre_eV": -4.26, "lower_mark_eV": -5.4, "upper_mark_eV": -0.3}, "Tl 6p": {"electrons_per_atom": 1.2, "centre_eV": null, "lower_mark_eV": null, "upper_mark_eV": -1.1}, "U 6d": {"electrons_per_atom": 2.4, "centre_eV": null, "lower_mark_eV": null, "upper_mark_eV": -1.0}, "U 5f": {"electrons_per_atom": 2.9, "centre_eV": -0.61, "lower_mark_eV": -1.6, "upper_mark_eV": -0.2}, "Te 5s": {"electrons_per_atom": 1.7, "centre_eV": -10.18, "lower_mark_eV": -11.1, "upper_mark_eV": -9.2}, "Te 5p": {"electrons_per_atom": 4.6, "centre_eV": -1.75, "lower_mark_eV": -3.0, "upper_mark_eV": -0.7}}, "shares_within_0.3_eV_of_the_valence_band_top_percent": {"U 5f": 54, "Te 5p": 33, "Tl 6s": 6, "U 6d": 4, "the rest": 2}, "shares_within_0.3_eV_of_the_conduction_band_bottom_percent": {"U 5f": 78, "Te 5p": 14, "U 6d": 4, "the rest": 2}, "shares_of_the_highest_filled_state_percent": {"Te 5p": 53, "U 5f": 22, "Tl 6s": 15, "U 6d": 7, "Te 5s": 1, "the rest": 2}, "shares_of_the_lowest_empty_state_percent": {"U 5f": 81, "Te 5p": 12, "U 6d": 4, "the rest": 2}}, "structure": {"cell": {"a": 21.131, "b": 4.624, "c": 10.03, "beta": 105.69}, "sites": [["Rb", "2a", 0, 0, 0], ["Rb", "4i", 0.3466, 0, 0.6611], ["Tl", "2c", 0, 0, 0.5], ["U", "4i", 0.3313, 0, 0.1662], ["Te", "4i", 0.171, 0, 0.6314], ["Te", "4i", 0.178, 0, 0.057], ["Te", "4i", 0.4747, 0, 0.2456]], "relaxed_in": "r²SCAN+rVV10", "starting_structure": "a calculated one from the Alexandria database"}, "ground_state": {"method": "r²SCAN+rVV10", "program": "our DFT code", "energy_above_hull_meV_per_atom": 12, "magnetic_order": "antiferromagnetic"}, "notes_on_the_results": {"notes": ["Part of Tl 6p lies far down, among the s bands, which pull its lower mark down to −10.1 eV, and can pull its centre too, which comes out at −3.07 eV, so neither is given as a value.", "Part of U 6d lies far down, among the s bands, which pull its lower mark down to −10.2 eV, and can pull its centre too, which comes out at −3.01 eV, so neither is given as a value.", "Energies are from the valence-band top, and states are counted down to −12 eV, or −17 for Rb 4p, Tl 6s, Tl 6p, U 6d, Te 5s and Te 5p. A shell may have gaps between its marks, so its centre is a mean and needn't be a level. Weight in a distant band can pull a mark far out, and the centre too.", "The highest energy at which Rb 4p holds most of the states is −10.86 eV, with no empty range between that and the next filled states.", "The remaining notes are on the crystal's structure and ground state.", "In its magnetic order, a distortion strains the crystal by up to 0.4% and shifts atoms by up to 0.01 Å, which is averaged out in the structure that is given.", "The ground state's band edges weren't searched for again with spin–orbit coupling, so its gap with that may be too wide."]}, "run_times": {"this_property": ["Our DFT code, r²SCAN+rVV10 single point with density of states (24 atoms, 36 k-points, 6×6×6 k-mesh for the density of states, spin-polarised): 26 min on 16 vCPUs (Intel Xeon)."]}}